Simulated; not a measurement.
{"property": "XPS core-level shifts at a defect", "host": "diamond", "formula": "C", "space_group": "Fd-3m", "defect": "Rh on a site of C", "symbol": "Rh_C(+1)", "charge": 1, "series": ["Core-level shifts of the host's atoms around a guest on a site of C in diamond"], "method": "Every value is calculated by DFT, and not measured, in the plane-wave PAW program VASP 6.6.1. The cell has 216 sites, on a lattice from r²SCAN in our DFT code, with one mean-value k-point, a cutoff of 410 eV and the PAW files C and Rh_pv. The start is the lowest state of this charge in an earlier search of many sites, shapes and spins, in r²SCAN and HSE06. Its relaxation is in the meta-GGA r²SCAN, as a closed shell. That state's bonds, charges and core levels are used to choose at most three atoms, within 5.5 Å of the defect. On that structure, r²SCAN, the screened hybrid HSE06 and the GGA PBEsol give each one's binding energy as the difference of two total energies (ΔSCF), without and with a whole core hole. Its electron leaves the cell, the valence electrons relax, and the atoms and the other core electrons are held. The hole has no spin, and there is no spin–orbit coupling. Such an energy holds a constant of the PAW file, so only its shift is given, from a reference in the same supercell. Our own code aligns each cell with the perfect one by its far atoms' core levels, and takes out the potential of a charged defect's images, as Kumagai and Oba's point charges (Phys. Rev. B 89, 195205) in the crystal's calculated static permittivity. The warm-ups start from neutral atoms' density, which in a charged cell draws a harmless warning from VASP's mixer (BRMIX).", "definitions": "A positive shift is to a higher binding energy. It's that between two peaks of one sample, with one Fermi level, in the limit of few defects. A defect that moves the Fermi level also moves all the peaks together, which isn't counted. A charged defect's own potential is counted, with no screening by free carriers or by a nearby defect of the other sign. The initial-state part is from the Kohn–Sham core level in the ground state, and the screening part is the rest, which is negative where the electrons screen the hole better than at the reference. The final state is the one that an SCF with a closed shell reached, and there are no satellites, widths or intensities. Few atoms lie beside a dilute defect, so a shift doesn't show that its peak could be seen. A small v is a vacancy.", "lab_check": "This method missed its lab check, whose mark was a mean miss of 25%. On 36 shifts of a host's atom with one or two known bonds changed, r²SCAN's mean miss was 0.63 eV, or 56% of the measured shifts' mean size (59% in HSE06 and 52% in PBEsol). Of the 34 that were measured at 0.3 eV or more, it gave 33 the right sign and 1 almost no shift, but it gave the smaller shift of Si–H in silicon the wrong sign. All are lines of O, C, Si, Ge or As, so no metal's line was checked, and none was measured at a lone defect in a bulk crystal. They are of the same bond at a surface, at an interface or in a film, where its strain, screening and charge differ. Our shift was too large in 13 of the 14 where our defect was charged (mostly O–H), and too small in 15 of the 22 where it was neutral. On 6 shifts between two forms of a guest, mostly in heavily doped or implanted samples, r²SCAN's mean miss was 2.55 eV (89%), with every sign right. Most of that miss is from two shifts in SiO₂ between forms of opposite charge, which it made about 2.5 times too large.", "known_error": "In our tests in r²SCAN, a cell about twice as large moved 35 shifts at 16 charged defects by a mean 0.02 eV (1.5% of their mean size) and at most 0.08, and 12 shifts at 6 neutral ones by a mean 0.04 eV (6%) and at most 0.15, at a deep defect in silicon. A cutoff of 600 eV with harder PAW files for the light elements moved 20 shifts by a mean 0.01 eV (0.7%). Like atoms' core levels in the perfect cells differ by up to 0.04 eV, and mostly by under 0.01, so a shift of under 0.1 eV means little. Searching 47 defects again, with three times the random moves, found a state that was over 0.1 eV lower at 5 of their 154 stable charges (3%), all in oxides.", "notes": ["A list of an atom's neighbours stops at twelve or fourteen, and may skip mere contacts, so more atoms can lie within its range of lengths.", "Rh's own line isn't given, as this defect is the reference for Rh's other forms in this crystal.", "With one k-point, atoms that should be alike beside a deep defect in silicon can differ in their places and shifts, and the most shifted of them is the one given. This host has shown the same error."], "lines": [{"line": "C 1s", "atom": "C3", "which": "the C whose bonds the defect changes most, or one of several such, which is on or near a site of its own, 1.8 Å from the nearest part of the defect", "neighbours_in_r²SCAN": "3 C at 1.50 to 1.51 Å and 1 Rh at 1.82 Å", "against": "the line of C in the perfect crystal", "shift_eV": {"r²SCAN": 0.29, "HSE06": 0.32, "PBEsol": 0.33}, "agreement_between_methods": "The three methods agree on the sign. They span 0.04 eV, or 13% of their mean size.", "parts_in_r²SCAN_eV": {"initial_state": 0.73, "screening": -0.44}, "alignment_and_images_included_in_r²SCAN_eV": 0.73, "reference_sites_in_r²SCAN": [{"neighbours": "4 C at 1.54 Å"}]}, {"line": "C 1s", "atom": "C9", "which": "of the C at and around the defect, the one with the largest initial-state shift, which is on or near a site of its own, 2.6 Å from the nearest part of the defect", "neighbours_in_r²SCAN": "4 C at 1.50 to 1.56 Å and 1 Rh at 2.57 Å", "against": "the line of C in the perfect crystal", "shift_eV": {"r²SCAN": 0.84, "HSE06": 0.86, "PBEsol": 0.83}, "agreement_between_methods": "The three methods agree on the sign. They span 0.03 eV, or 4% of their mean size.", "parts_in_r²SCAN_eV": {"initial_state": 0.91, "screening": -0.07}, "alignment_and_images_included_in_r²SCAN_eV": 0.71, "reference_sites_in_r²SCAN": [{"neighbours": "4 C at 1.54 Å"}]}], "structure_in_r²SCAN": {"shape": "One Rh lies on a 4-fold site of C, with 12 C at 1.82 to 2.57 Å.", "largest_force_eV_per_Å": 0.02, "triplet_above_the_closed_shell_at_this_structure_and_k_point_eV": 3.33, "nearest_and_most_shifted_atoms": {"columns": "atom, x, y and z (Å from the defect's middle), and initial-state shift (eV; C 1s) from its own site in the perfect crystal, or for one of the defect's own atoms from its reference", "rows": ["Rh1 0.000 0.000 0.000 –", "C2 -1.048 1.047 -1.054 +0.73", "C3 1.054 1.047 1.048 +0.73", "C4 -1.048 -1.054 1.048 +0.73", "C5 1.050 -1.051 -1.050 +0.71", "C6 0.015 1.818 1.818 +0.90", "C7 -1.818 1.818 -0.015 +0.90", "C8 -1.818 -0.016 1.818 +0.90", "C9 1.823 1.817 0.009 +0.91", "C10 -0.010 1.817 -1.823 +0.90", "C11 1.823 0.009 1.818 +0.90", "C12 -1.818 0.009 -1.823 +0.90", "C13 -0.009 -1.823 1.818 +0.90", "C14 -1.817 -1.823 0.009 +0.90", "C15 1.823 -0.016 -1.823 +0.88", "C16 1.823 -1.823 -0.015 +0.88"]}, "primitive_cell_Å": ["0.0000 1.7799 -1.7799", "-1.7799 -1.7799 0.0000", "0.0000 1.7799 1.7799"], "supercell_matrix": [[-3, 0, 3], [-3, 0, -3], [-3, -6, -3]], "nearest_image_Å": 10.7}, "run_times": ["r²SCAN relaxation in VASP, with core levels and a triplet's single point (216 atoms): 267 s on 16 vCPUs (Intel Xeon).", "r²SCAN relaxation of the perfect cell in VASP, with core levels and Bader charges (216 atoms): 156 s on 16 vCPUs (AMD EPYC).", "r²SCAN single point in VASP, and its Bader charges in critic2 (216 atoms): 141 s on 16 vCPUs (AMD EPYC).", "r²SCAN single points without a core hole and with each, in VASP, from a semilocal warm-up, 2 runs (216 atoms): 201 to 228 s each on 16 vCPUs (AMD EPYC).", "HSE06 single point without a core hole, in VASP, from a semilocal warm-up, 2 runs (216 atoms): 303 to 385 s each on 16 vCPUs (AMD EPYC).", "HSE06 single point with a core hole, in VASP, from a semilocal warm-up, 3 runs (216 atoms): 300 to 319 s each on 16 vCPUs (AMD EPYC).", "PBEsol single points without a core hole and with each, in VASP, from a semilocal warm-up, 2 runs (216 atoms): 156 to 164 s each on 16 vCPUs (AMD EPYC).", "PBEsol single point without a core hole, in VASP, from a semilocal warm-up (216 atoms): 80 s on 16 vCPUs (AMD EPYC)."]}